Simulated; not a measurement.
{"defect": "interstitial H", "place": "3.1 Å inside the electrode from interface 1", "stack": "monoclinic HfO₂(010) between TiN(001) electrodes", "series": ["Interstitial H, in a stack of monoclinic HfO₂(010) between TiN(001) electrodes, by its depth", "Interstitial H inside the electrode, for monoclinic HfO₂ between electrodes, by the electrode"], "model": "The clean cell has 288 atoms and an area of 107 Å², with sides of 10.6 and 10.7 Å. It repeats the electrode and the oxide with no vacuum, so it's a shorted capacitor with two interfaces, whose outer planes of metal are 21.5 Å apart. The electrode is 5 atomic planes of rock-salt TiN(001). It's strained by +2.5% and −3.0% in the plane, to fit the oxide, which has r²SCAN's lattice. The oxide has its exact formula, with no further oxygen for the electrode. From interface 1 to 2, its planes of 8 cations have 12, 12, 16, 16, 16, 16, 13 and 11 O atoms before, between and after them. The electrode has drawn O outwards, so that the oxide's outer layers are rebuilt and have O vacancies of their own. The learned potential PET-MAD annealed its faces from 2200 K, with springs that kept the electrode whole and the layers from mixing. r²SCAN took the lowest of 3 such stacks, tried 14 local disturbances on it (none of the last round lowered it by over 0.06 eV), and relaxed its atoms and period. It is one model, and a real interface has many structures. ", "method": "Plane-wave PAW DFT, with waves that fade out about a cutoff of 510 eV and end at 561, a shifted 2×2×1 k-mesh and 0.2 eV of Gaussian smearing, extrapolated to none. The meta-GGA r²SCAN relaxed all the atoms. The screened hybrid HSE06, the meta-GGA LAK and the GGA PBEsol are single points on its structures. Each functional's last run had a search for lower electronic states, and a free spin unless a note says otherwise. A hybrid gives the oxide the widest gap of these, and is the least suited to the metal. The learned potential PET-MAD tried it in 14 voids of this region, and relaxed 26 more starts around the best. r²SCAN relaxed 5 of the resulting forms. Before r²SCAN's lowest form was chosen, another learned potential relaxed 64 distortions of the best so far, and r²SCAN relaxed 3 of the new forms that it gave. The lattice is the clean stack's. Every formation energy includes r²SCAN's step to a 4×4×1 mesh, which is −0.02 eV. The oxide's band edges are its bulk's in the same functional, lined up by the potential at its inner atoms. The cell is neutral, so any charge on the defect comes from the electrodes, whose Fermi level sets it. Every value is for this cell's 9.4 × 10¹³ defects per cm², with no correction to a lone defect. Inside the oxide that density favours smaller charges, lowers a positive defect's levels and raises a negative one's. No value has vibrations or temperature.", "known_errors": "Against 10 measured barriers for electrons, in stacks with stoichiometric interfaces, HSE06 was 1.34 eV off on average (42% of their size), mostly too low. That failed our check, as it did no better between like cases than predicting no change. Against 8 measured barriers for electrons, in stacks with oxidised interfaces, HSE06 was 0.80 eV off on average (25% of their size), mostly too low. That failed our check, as it did no better between like cases than predicting no change. A defect's shift of the barrier had the measured sign in 9 of 9 cases in HSE06, as a median over sites, though 7 of those medians were under 0.1 eV. No formation energy or size of a shift was checked. Where this model's barriers differ from a real gate's, a defect inside the oxide can take another charge there, and its energy differs by about its charge times that. In r²SCAN, doubling the cell's area (at one k-point) lowered the formation energies of charged defects inside the oxide by 0.07 to 0.21 eV in HfO₂ (four cases, averaging 3.5% of their mean size) and by 0.4 to 0.5 eV in SiO₂ (three, 23%). It moved two in amorphous Al₂O₃ by −0.1 and +0.7 eV, the second of which had rebuilt the small cell's glass, and two at an interface by up to 0.06 eV. A harder search, from other random starts, agreed within 0.02 eV in 22 of 23 sampled cases, and lowered one O vacancy in a glass by 1.4 eV (23%). Both used only PET-MAD. Further starts from another learned potential lowered 5 of 50 cases by over 0.1 eV, by a median of 0.4 eV (19%) and up to 4.8, and the method says whether this case had those. No search annealed, so a lower form can still be missed, above all in a glass.", "notes": ["The clean oxide has filled states of its own in its gap, 0.6 eV under the Fermi level in r²SCAN."], "conventions": "A formation energy exchanges atoms with H₂ molecules. Edges and peaks count from the Fermi level, and the near atoms' places from the defect, with z rising through the oxide from interface 1 to 2. The barrier runs from the Fermi level to the oxide's conduction edge. The bands' shift fades towards a far electrode because the two are shorted. The barrier's shift follows that of the bands back to the nearer interface, and a positive one raises the electrode's effective work function.", "formation_energy_eV": {"HSE06": 2.38, "LAK": 2.46, "r²SCAN": 2.35, "PBEsol": 2.08}, "shift_of_that_barrier_eV": {"HSE06": 0.02, "LAK": 0.02, "r²SCAN": 0.02, "PBEsol": 0.02}, "agreement_of_the_functionals": {"formation_energy": "the same sign in all, with a spread of 0.38 eV, or 16% of its mean size", "shift_of_the_barrier": "within 0.02 eV of zero in all, with a spread of 0.00 eV"}, "relaxed_structure": {"r²SCAN": {"bonds_angstrom": {"H289": {"Ti94": 1.71, "Ti93": 1.72, "Ti72": 1.87, "Ti65": 1.9}}, "largest_move_of_a_host_atom_angstrom": {"within 5 Å": 0.14, "beyond": 0.01}, "near_atoms_angstrom": {"H289": [0.0, 0.0, 0.0], "Ti94": [-1.15, -0.8, 0.99], "Ti93": [1.13, 0.81, 1.0], "Ti72": [0.87, -1.27, -1.05], "Ti65": [-0.88, 1.26, -1.12], "N60": [1.24, 0.88, -1.15], "N61": [-1.25, -0.9, -1.14], "N90": [0.94, -1.36, 1.12], "N81": [-0.94, 1.34, 1.15], "N89": [3.23, 0.41], "N82": [-3.23, -0.44, 1.0], "N80": [1.49, 2.91, 1.04], "Ti120": [0.89, -1.15, 3.11], "N108": [1.17, 0.84, 3.13], "N109": [-1.18, -0.85, 3.12], "N73": [-1.49, -2.93, 1.03], "Ti71": [3.25, 0.41, -1.11]}}}, "other_minima_without_the_electronic_search": {"r²SCAN": [{"eV_higher": 0.05, "bonded_to": "three Ti and one N"}, {"eV_higher": 0.11, "bonded_to": "four Ti"}]}, "electrons": {"HSE06": {"oxide_edges_nearest_the_defect_in_the_clean_stack_eV": {"valence": -4.67}, "bader_charges": {"H289": -0.38, "Ti94": 1.82, "Ti93": 1.82, "Ti72": 1.85, "Ti65": 1.83}, "their_changes_from_the_clean_stack": {"Ti94": -0.04, "Ti93": -0.04, "Ti72": -0.02, "Ti65": -0.03}, "spin_on_the_near_atoms_muB": 0.0, "shift_of_the_oxide's_bands_eV_by_distance_from_that_interface": {"5 Å": 0.02, "8 Å": 0.02, "11 Å": 0.02, "14 Å": 0.02, "17 Å": 0.01}}, "LAK": {"oxide_edges_nearest_the_defect_in_the_clean_stack_eV": {"valence": -3.98}, "bader_charges": {"H289": -0.41, "Ti94": 1.85, "Ti93": 1.85, "Ti72": 1.87, "Ti65": 1.86}, "their_changes_from_the_clean_stack": {"Ti94": -0.03, "Ti93": -0.03, "Ti72": -0.02, "Ti65": -0.03}, "spin_on_the_near_atoms_muB": 0.0, "shift_of_the_oxide's_bands_eV_by_distance_from_that_interface": {"5 Å": 0.02, "8 Å": 0.02, "11 Å": 0.02, "14 Å": 0.01, "17 Å": 0.01}}, "r²SCAN": {"oxide_edges_nearest_the_defect_in_the_clean_stack_eV": {"valence": -3.81}, "bader_charges": {"H289": -0.37, "Ti94": 1.78, "Ti93": 1.78, "Ti72": 1.8, "Ti65": 1.79}, "their_changes_from_the_clean_stack": {"Ti94": -0.03, "Ti93": -0.04, "Ti72": -0.02, "Ti65": -0.03}, "spin_on_the_near_atoms_muB": 0.0, "shift_of_the_oxide's_bands_eV_by_distance_from_that_interface": {"5 Å": 0.02, "8 Å": 0.02, "11 Å": 0.02, "14 Å": 0.01, "17 Å": 0.01}}, "PBEsol": {"oxide_edges_nearest_the_defect_in_the_clean_stack_eV": {"valence": -3.33}, "bader_charges": {"H289": -0.32, "Ti94": 1.68, "Ti93": 1.68, "Ti72": 1.7, "Ti65": 1.69}, "their_changes_from_the_clean_stack": {"Ti94": -0.03, "Ti93": -0.04, "Ti72": -0.03, "Ti65": -0.03}, "spin_on_the_near_atoms_muB": 0.0, "shift_of_the_oxide's_bands_eV_by_distance_from_that_interface": {"5 Å": 0.01, "8 Å": 0.02, "11 Å": 0.02, "14 Å": 0.01, "17 Å": 0.01}}}, "run_times": ["survey of an interstitial's places with the learned potential PET-MAD (289 atoms): 88 s on 16 vCPUs (AMD EPYC).", "search of the defect's forms with the learned potential PET-MAD (289 atoms): 306 s on 16 vCPUs (AMD EPYC).", "relaxation with r²SCAN, 9 runs (288 to 289 atoms): 193 to 855 s each on 16 vCPUs (AMD EPYC, Intel Xeon).", "single point with r²SCAN, 4 runs (288 to 289 atoms): 371 to 1,160 s each on 32 vCPUs (AMD EPYC).", "relaxations with a learned potential, and not DFT (289 atoms): 8 s on one shared H100.", "single point with HSE06, 2 runs (288 to 289 atoms): 215 to 269 s each on one H200.", "single point with LAK, 2 runs (288 to 289 atoms): 1,003 to 1,420 s each on 32 vCPUs (AMD EPYC, Intel Xeon).", "single point with PBEsol, 2 runs (288 to 289 atoms): 452 to 942 s each on 32 vCPUs (AMD EPYC, Intel Xeon)."]}